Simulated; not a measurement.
{"formula": "TiIBr2", "space_group": "Amm2", "property": "electric field gradients and quadrupole couplings", "method": {"name": "r²SCAN+U+rVV10 (U = 1.4 eV on Ti)", "program": "dft", "known_error": "In our tests on 74 crystals, none a known magnet or with a U, 83 quadrupole couplings lay typically 10% from the measured ones, but small ones can be far off, and in four salts with nearly degenerate d orbitals Fe's Mössbauer splittings were mostly 1.6 to 3 times too large."}, "notes": ["The gradients are for atoms at rest. Vzz is the tensor's principal value of largest size. A coupling is the size of eQVzz/h, for the isotope's tabulated quadrupole moment Q (Stone, IAEA, INDC(NDS)-0833, 2021). A site's number counts its element's sites in the structure's order.", "Spin–orbit coupling is left out, which can move the gradients at and beside I. In our tests it moved some heavy elements' by next to nothing, and Bi's in Bi₂Se₃ by over half.", "The gradients are those of the magnetic state, whose order, uneven filling of the orbitals or slight distortion can give a site a gradient or an asymmetry that the structure's symmetry forbids. Where it makes a site's atoms differ, the largest is given. An NQR line leaves out the hyperfine field of that order, which would split it.", "The remaining notes are on the crystal's structure and ground state.", "In our tests on five chlorides and bromides, the gap in r²SCAN with a U was up to 1.5 eV too narrow.", "r²SCAN+U+rVV10 can choose the wrong magnetic order, or give one to a crystal that really has none.", "A U can give moments to a compound with one d electron that really has none, as it does the metal SrVO₃, and VO₂, whose ions really pair."], "caution": "The crystal's structure or ground state is in some doubt; see the notes after the results.", "structure": {"cell": {"a": 6.319, "b": 12.091, "c": 6.739}, "sites": [["Ti", "4c", 0.2545, 0, 0], ["I", "4d", 0, 0.1627, 0.1741], ["Br", "2a", 0, 0, 0.6981], ["Br", "2b", 0.5, 0, 0.3067], ["Br", "4e", 0.5, 0.1478, 0.8402]], "relaxed_in": "r²SCAN+U+rVV10 (U = 1.4 eV on Ti)", "starting_structure": "a calculated one from the Open Quantum Materials Database"}, "values": {"sites": {"Ti": {"Vzz_1e21_V_per_m2": -8.71, "asymmetry": 0.18, "isotope": "49Ti", "quadrupole_coupling_size_MHz": 52.0, "highest_NQR_line_MHz": 11.1}, "I": {"Vzz_1e21_V_per_m2": -24.9, "asymmetry": 0.6, "isotope": "127I", "quadrupole_coupling_size_MHz": 413, "highest_NQR_line_MHz": 117}, "Br1": {"Vzz_1e21_V_per_m2": -15.4, "asymmetry": 0.31, "Vzz_axis": "along b", "isotope": "79Br", "quadrupole_coupling_size_MHz": 115, "highest_NQR_line_MHz": 58.5}, "Br2": {"Vzz_1e21_V_per_m2": -16.6, "asymmetry": 0.4, "Vzz_axis": "along b", "isotope": "79Br", "quadrupole_coupling_size_MHz": 124, "highest_NQR_line_MHz": 63.7}, "Br3": {"Vzz_1e21_V_per_m2": -16.2, "asymmetry": 0.41, "Vzz_axis": "at 88° to its shortest bond (to Ti)", "isotope": "79Br", "quadrupole_coupling_size_MHz": 121, "highest_NQR_line_MHz": 62.2}}}, "ground_state": {"method": "r²SCAN+U+rVV10", "program": "dft", "energy_above_hull_meV_per_atom": 25, "magnetic_order": "antiferromagnetic"}, "notes_on_the_results": {"notes": ["By Löwdin's projections, Br1's p orbital along the axis of Vzz holds 1.88 electrons, and the two across it 1.75 each on average; Br2's p orbital along the axis of Vzz holds 1.88 electrons, and the two across it 1.74 each on average; Br3's p orbital along the axis of Vzz holds 1.89 electrons, and the two across it 1.75 each on average. These counts move charge from anions to cations, so they compare only between sites with like neighbours, and to about 0.03 electron. In our tests an imbalance of under 0.2 electron followed the gradient poorly.", "The remaining notes are on the crystal's structure and ground state.", "The electrons with a U may settle in several states, and this is the lowest that a search found in this cell."]}, "run_times": {"this_property": ["r²SCAN+U+rVV10 single point with electric field gradients (16 atoms, 128 k-points, spin-polarised): 55 s on 16 vCPUs (Intel Xeon).", "r²SCAN+U+rVV10 single point (16 atoms, 128 k-points, spin-polarised): 78 s on 16 vCPUs (Intel Xeon).", "Together these used 35 vCPU-minutes."]}}